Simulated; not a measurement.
{"formula": "SnS", "space_group": "Cmcm", "property": "relaxed structure and formation energy", "method": {"name": "r²SCAN+rVV10", "program": "our DFT code", "known_error": "On layered crystals in our tests, it missed measured formation enthalpies by 0.08 eV per atom and volumes by 1.9% on average. Its competing phases and elements may have used one too. Put on one zero, their energies agreed within 0.13 meV per atom in nine of ten, but about one magnetic run in fifty ended in another state."}, "notes": ["A learned potential took the relaxation's first steps, and DFT finished it. No distortion of lower symmetry was looked for, except any that an order of spins or orbitals brings, so the crystal may be unstable against one.", "The values with spin–orbit coupling rest on a further run, with no atom moved. All the others leave it out. In our tests on six compounds, our DFT code and VASP differed by 0.01 eV per atom on average in the coupling's effect on the formation energy.", "The hull is built from a list of measured and predicted phases of these elements, in the same method. Most of those were relaxed by a learned potential and then loosely by DFT, which in a few left the potential's cell as it was.", "The formation energy is relative to grey Sn and orthorhombic S₈.", "A real form can lie above another if it is made at high pressure or temperature. DFT can also misrank two forms, as r²SCAN puts rutile above anatase, and hcp Co above bcc."], "caution": "Some of these results are doubtful; see the notes after them.", "structure": {"cell": {"a": 4.062, "b": 11.565, "c": 4.063}, "sites": [["Sn", "4c", 0, 0.1251, 0.25], ["S", "4c", 0, 0.3476, 0.25]], "relaxed_in": "r²SCAN+rVV10", "before_relaxation": {"source": "a calculated one from the Materials Project", "space_group": "Cmcm", "cell": {"a": 4.09, "b": 11.796, "c": 4.09}, "sites": [["Sn", "4c", 0, 0.1282, 0.25], ["S", "4c", 0, 0.3461, 0.25]]}}, "values": {"formation_energy_eV_per_atom": -0.499, "energy_above_hull_meV_per_atom": 23, "cohesive_energy_eV_per_atom": 3.77, "band_gap_eV": 0.3, "gap_is_direct": false, "least_direct_gap_eV": 0.91, "density_g_per_cm3": 5.25, "volume_Å3_per_atom": 23.86, "magnetic_order": "none", "formation_energy_with_spin_orbit_eV_per_atom": -0.488, "band_gap_with_spin_orbit_eV": 0.28, "least_direct_gap_with_spin_orbit_eV": 0.87, "dimensions_of_bonding": 2, "is_polar": false, "nearest_neighbours_Å": {"Sn–S": 2.57}, "neighbours": {"Sn": "5 S (1 at 2.57 and 4 at 2.89 Å)", "S": "5 Sn (1 at 2.57 and 4 at 2.89 Å)"}, "shortest_distances_of_other_pairs_Å": {"Sn–Sn": 3.53}, "lowest_mixture_of_other_formulas": [{"formula": "Sn2S3", "space_group": "Pnma", "share_of_atoms": 0.833, "formation_energy_eV_per_atom": -0.523, "structure_is_from": "the Materials Project"}, {"formula": "Sn", "share_of_atoms": 0.167}], "energy_above_that_mixture_meV_per_atom": -64}, "measured": ["Measured at 905 K: a = 4.148 Å, b = 11.480 Å and c = 4.177 Å (Zeitschrift für Kristallographie 156, 143, 1981; COD 9008295). That crystal was hot, and may have another form when cold. The relaxed one has no thermal expansion. The relaxed volume is 4.0% smaller. In the measured cell, the relaxed fractional coordinates put every atom within 0.06 Å of its measured place.", "Measured on SnS (phase not stated): band gap 1.1 eV (indirect, bulk).", "Measured on SnS (orthorhombic distorted rocksalt): band gap 1.1 eV.", "Measured on SnS (orthorhombic, Pnma): band gap 1.11 eV (single crystal, 77 K, indirect, optical absorption).", "Measured on SnS (Pnma): cohesive energy 682 kJ/mol (heats of formation).", "Measured on SnS (herzenbergite, Pnma): density 5.2 g/cm³ (from X-ray cell).", "Measured on SnS (orthorhombic, Pnma): density 5.22 g/cm³ (298 K).", "Measured on SnS (Pnma): density 5.08 g/cm³ (288 to 298 K).", "Measured on SnS (Pnma): formation enthalpy -100 kJ/mol (298 K).", "Measured on SnS (herzenbergite, Pnma): formation enthalpy -24 kcal/mol.", "Measured on SnS (orthorhombic, Pnma): smallest direct gap 1.3 eV (bulk).", "Measured on SnS (alpha-SnS, orthorhombic Pnma): smallest direct gap 1.3 eV (single crystal, 300 K, spectroscopic ellipsometry).", "Measured on SnS (Pnma): volume 24.19 Å³/atom (diffraction).", "Measured on SnS (Pnma): volume 24.31 Å³/atom (diffraction)."], "notes_on_the_results": {"notes": ["With a gap as narrow as this crystal's, r²SCAN+rVV10 can put the wrong valley lowest, as it does in Ge.", "Through its 5 S, Sn shares edges with 8 Sn, and corners with 4 Sn (Sn–S–Sn 167°).", "The strongest bonds, judged by their lengths, form layers, and the shortest contact between those is Sn–Sn at 3.53 Å.", "The crystal lies 23 meV per atom above another structure of this formula, a measured one (COD 8104281) in space group Pnma. That structure has a formation energy of −0.522 eV per atom and 24.6 Å³ per atom, and is listed with 8 atoms in its primitive cell. On its own mesh of k-points, that structure's gap is 1.1 eV in r²SCAN+rVV10.", "The relaxed crystal is itself among the listed phases, one from the Materials Project, and the Materials Project or the COD lists a sample in its space group.", "No moments survive from a start with parallel spins.", "The band gap is indirect, from a point near k = (0.42, 1, 0) to the zone-boundary point k = (0, 1, 0). The least direct gap lies at a point near k = (0, 1, 0.32). Here k is in the reciprocal axes of the conventional cell.", "In r²SCAN+rVV10, a gap as narrow as this crystal's is often half the real one, or less."]}, "run_times": {"relaxation_and_ground_state": ["Our DFT code, r²SCAN+rVV10 single point, 4 runs (4 atoms): from 4 s (144 k-points, light settings) to 6 s (144 k-points) on 4 vCPUs, summing to 21 s.", "Our DFT code, r²SCAN+rVV10 relaxation, 2 runs (4 atoms): 5 s (200 k-points, 7 steps) and 9 s (400 k-points, 5 steps) on 4 vCPUs (AMD EPYC).", "Our DFT code, r²SCAN+rVV10 single point with band energies, 4 runs (4 atoms, 240 k-points): from 3 s (bands at 7 k-points) to 5 s (bands at 239 k-points) on 4 vCPUs (AMD EPYC), summing to 16 s.", "Our DFT code, r²SCAN+rVV10+SOC single point with band energies (4 atoms, 144 k-points, bands at 12 k-points): 4 s on 4 vCPUs (AMD EPYC).", "Together these used 3.7 vCPU-minutes."]}}